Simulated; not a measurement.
{"formula": "GaAlAs2", "space_group": "I-42d", "property": "lattice thermal conductivity", "of": {"temperature_K": 300}, "method": {"name": "the phonons' Boltzmann equation with three-phonon, four-phonon and isotope scattering, and wave-like tunnelling between branches, on forces from r²SCAN", "program": "The DFT code, phono3py 4.13 and FourPhonon 1.3, with our own scripts for the force constants", "known_error": "In our test of r²SCAN near 300 K on 44 crystals that are bonded in three dimensions, it lay typically 13% above single crystals' measured values and 50% above polycrystals', and one in ten was off by a factor of 2."}, "notes": ["Ga and Al are ordered here on sites with like surroundings, over which a real sample may mix them at random. The conductivity is the ordered model's. Scattering by disorder is left out, so the disordered alloy's may be several times lower, above all where it mixes unlike masses.", "The conductivity is a mean over directions, for the perfect lattice as it is at 0 K, whether or not that survives to this temperature.", "The force constants were fitted to the forces in 140 randomly displaced supercells, with Born charges found by perturbation theory with r²SCAN.", "The strongest bonds set the cubic forces' share, which says little of a loosely held atom.", "The carriers' medians are weighted by the heat that each mode carries, and that of the free path needn't be the product of the other two. These medians follow whichever modes still carry the heat, so more scattering can raise them.", "Branches are counted from the lowest at each wavevector.", "The phonons' mesh has 1,210 wavevectors, and a listed mode's share of the heat is that of all its equivalent wavevectors together. The modes nearest Γ also stand for the longer waves that the mesh misses, so their shares, and those of the lowest frequencies, depend on the mesh.", "Tunnelling between branches is in the conductivity, and is left out of the shares of the heat and of the medians. Tunnelling isn't calculated again for any figure in grains, with one isotope or without four-phonon scattering.", "The grains' walls are taken to scatter every phonon.", "Wavevectors q are in the reciprocal axes of the conventional cell.", "The remaining notes are on the crystal's structure and ground state.", "The gap in r²SCAN is typically 20 to 30% too narrow, by our tests."], "values": {"conductivity_W_per_m_K": 40, "conductivity_by_axis_W_per_m_K": {"a": 40, "b": 40, "c": 39}, "isotopically_pure_conductivity_W_per_m_K": 40, "conductivity_in_100_nm_grains_W_per_m_K": 12, "lattice_thermal_diffusivity_mm2_per_s": 24, "isochoric_heat_capacity_MJ_per_m3_K": 1.64, "heat_carriers": {"median_free_path_nm": 400, "median_speed_km_per_s": 2.8, "median_lifetime_ps": 140, "percent_of_heat_capacity_that_carries_half_the_heat": 0.8}, "frequency_below_which_heat_is_carried_cm-1": {"50%": 49, "90%": 114}, "percent_of_heat_by_frequency_cm-1": {"0 to 20": 5, "20 to 40": 34, "40 to 60": 22, "60 to 80": 18, "80 to 100": 6, "100 to 120": 5, "120 to 140": 3, "140 to 160": 2, "over 160": 4}, "percent_of_heat_by_branch": {"1": 31, "2": 27, "3": 23, "4": 2, "5": 2, "6": 2, "7 to 24": 12}, "modes_that_carry_the_most_heat": [{"branch": 3, "at": "q = (1/11, 0, 0)", "equivalent_wavevectors": 4, "frequency_cm-1": 27, "speed_km_per_s": 5.0, "lifetime_ps": 700, "percent_of_heat": 5.9}, {"branch": 2, "at": "q = (1/11, 0, 1/5)", "equivalent_wavevectors": 8, "frequency_cm-1": 29, "speed_km_per_s": 3.5, "lifetime_ps": 480, "percent_of_heat": 3.6}, {"branch": 3, "at": "q = (1/11, 0, 1/5)", "equivalent_wavevectors": 8, "frequency_cm-1": 44, "speed_km_per_s": 5.3, "lifetime_ps": 180, "percent_of_heat": 3.0}, {"branch": 1, "at": "q = (1/11, 0, 1/5)", "equivalent_wavevectors": 8, "frequency_cm-1": 21, "speed_km_per_s": 2.6, "lifetime_ps": 700, "percent_of_heat": 2.8}, {"branch": 1, "at": "q = (1/11, 1/11, 1/5)", "equivalent_wavevectors": 8, "frequency_cm-1": 27, "speed_km_per_s": 2.7, "lifetime_ps": 660, "percent_of_heat": 2.6}, {"branch": 2, "at": "q = (1/11, 1/11, 1/5)", "equivalent_wavevectors": 8, "frequency_cm-1": 27, "speed_km_per_s": 2.7, "lifetime_ps": 670, "percent_of_heat": 2.6}, {"branch": 3, "at": "q = (0, 0, 1/5)", "equivalent_wavevectors": 2, "frequency_cm-1": 30, "speed_km_per_s": 5.0, "lifetime_ps": 500, "percent_of_heat": 2.4}, {"branch": 1, "at": "q = (1/11, 0, 0)", "equivalent_wavevectors": 4, "frequency_cm-1": 18, "speed_km_per_s": 3.4, "lifetime_ps": 590, "percent_of_heat": 2.3}], "heat_capacity_weighted_anharmonic_linewidth_percent_of_frequency": 0.35, "cubic_forces_at_classical_thermal_displacements_percent_of_harmonic": 16, "four_phonon_percent_of_heat_carrying_phonons_scattering": 9, "tunnelling_percent_of_conductivity": 1}, "measured": ["Measured on Al0.5Ga0.5As (alloy, F-43m): thermal conductivity 11 W/(m K) (alloy)."], "structure": {"cell": {"a": 5.672, "c": 11.349}, "sites": [["Ga", "4a", 0, 0, 0], ["Al", "4b", 0, 0, 0.5], ["As", "8d", 0.2501, 0.25, 0.125]], "relaxed_in": "r²SCAN", "starting_structure": "a calculated one from the Alexandria database"}, "ground_state": {"method": "r²SCAN", "program": "dft", "energy_above_hull_meV_per_atom": 4, "magnetic_order": "none"}, "notes_on_the_results": {"notes": ["The conductivity would be 10% higher without four-phonon scattering, and 1% lower in the relaxation-time approximation.", "Our own correction for the longest sound waves, which phono3py's mesh samples poorly, gives 13% of the conductivity.", "A separate calculation of its harmonic spectrum, by frozen waves, found no imaginary mode at its own wavevectors."]}, "run_times": {"this_property": ["Drawing of randomly displaced supercells: 1 s on 4 vCPUs (AMD EPYC).", "r²SCAN single point, 80 runs: from 8 s (40 atoms, 9 k-points) to 19 s (40 atoms, 16 k-points) on 16 vCPUs, summing to 16 min.", "r²SCAN single point, 64 runs: from 10 s (24 atoms, 9 k-points) to 33 s (40 atoms, 6 k-points) on 4 vCPUs (AMD EPYC), summing to 21 min.", "r²SCAN DFPT permittivity and Born charges with their ground state (8 atoms, 75 k-points, 7×7×7 k-mesh for the density and further k-points of its own for the field's response): 2.0 min on 4 vCPUs (AMD EPYC).", "phono3py and FourPhonon, phonon Boltzmann transport with three-phonon scattering and randomly sampled four-phonon processes, after a fit of force constants to given forces (8 atoms, 1,210 three-phonon q-points): 2.6 min on 16 vCPUs (AMD EPYC).", "Together these used 6.5 vCPU-hours."]}}